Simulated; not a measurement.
{"formula": "Cu3CdTi4O12", "space_group": "Im-3", "property": "relaxed structure and ground state", "method": {"name": "HSEsol", "program": "dft", "in_general": "The crystal is relaxed with density functional theory in a plane-wave PAW code, using HSEsol, a hybrid of PBEsol with a quarter of exact exchange at short range, with spin. DFT starts from a learned potential's guess (PET-MAD or PET-OMat) where that lies near the starting structure, and from the starting structure too where the guess goes far. A few collinear magnetic orders are tried wherever a moment survives, and the relaxation keeps the starting symmetry unless such an order lowers it. All this is at 0 K, for perfectly ordered crystals, without zero-point energy, spin–orbit coupling, a Hubbard U or long-range dispersion forces. Here r²SCAN relaxes each crystal first and searches its magnetic orders. HSEsol then relaxes it again on a coarser k-mesh, and its energy is corrected to the usual mesh by the change that r²SCAN shows between the two. In HSE06, where we tested it, that leaves an error of about 2 meV per atom in an insulator, and up to 20 in a metal. Where both functionals give a crystal no moments and a gap of over 0.15 eV, and r²SCAN shows that the coarser mesh displaces its structure, that is corrected in the same way.", "caveats": ["HSEsol keeps HSE06's screening length, which HSE06's authors chose partly by its agreement with 13 solids' measured band gaps, and this crystal may have been among them."]}, "structure": {"cell": {"a": 7.312}, "sites": [["Cu", "6b", 0, 0.5, 0.5], ["Cd", "2a", 0, 0, 0], ["Ti", "8c", 0.25, 0.25, 0.25], ["O", "24g", 0, 0.1793, 0.3041]], "relaxed_in": "HSEsol", "starting_structure": "a measured one from the Crystallography Open Database", "before_relaxation": {"space_group": "Im-3", "cell": {"a": 7.39}, "sites": [["Cu", "6b", 0, 0.5, 0.5], ["Cd", "2a", 0, 0, 0], ["Ti", "8c", 0.25, 0.25, 0.25], ["O", "24g", 0, 0.173, 0.306]]}}, "values": {"volume_Å3_per_atom": 9.78, "density_g_per_cm3": 5.83, "formation_energy_eV_per_atom": -2.301, "band_gap_eV": 3.15, "least_direct_gap_eV": 3.28, "magnetic_order": "antiferromagnetic", "net_spin_moment_μB_per_formula_unit": 0.0, "largest_atomic_spin_moment_μB": 0.72}, "measured": ["Measured at an unlisted temperature: a = 7.390 Å (Izvestiya Akademii Nauk SSSR, Neorganicheskie Materialy 27, 1991, 1991; COD 1536897). The relaxed volume is 3.1% smaller. In the measured cell, the relaxed fractional coordinates put every atom within 0.05 Å of its measured place."], "notes_on_the_results": {"notes": ["Relaxed Cu₃CdTi₄O₁₂: space group Im-3, 20 atoms in the primitive cell, 9.78 Å³ per atom, 5.83 g/cm³", "Neighbours: Cu has 8 O (4 at 1.94 and 4 at 2.75 Å) [CuO₄ square, angles 85 to 95°; 4 more O at 3.23 Å]. Cd has 12 O at 2.58 Å [CdO₁₂ icosahedron]. Ti has 6 O at 1.94 Å [TiO₆ octahedron]. O has 2 Ti at 1.94 Å, 2 Cu at 1.94 and 2.75 Å and 1 Cd at 2.58 Å. The shortest Cu–Ti distance is 3.17 Å, Cd–Ti 3.17 Å, Cu–Cu 3.66 Å, Cu–Cd 3.66 Å and Ti–Ti 3.66 Å.", "Formation energy: −2.301 eV per atom, from fcc Cu (space group Fm-3m), hcp Cd (space group P6_3/mmc), ω-Ti (space group P6/mmm, ferrimagnetic in the lowest state that our search found in HSEsol, unlike the real metal; HSEsol puts this form 27 meV per atom lower than hcp Ti) and O₂ molecules.", "Magnetism: antiferromagnetic, with no net moment. Spins are opposed in all of the Cu–Cu pairs at 3.66 Å and in none at 5.17 Å. The spins form alternating (111) layers, 2.1 Å apart. The moments within atomic spheres, whose radii are about 0.4 of each atom's shortest bond and so grow with it, are Cu ±0.72, O ±0.06 μB. r²SCAN searched the magnetic orders from five collinear starts, and its best with opposed spins was then relaxed in HSEsol, as were parallel spins. In HSEsol it lies 2.7 meV per Cu below them. In r²SCAN itself, the best order with opposed spins lies 6.8 meV per Cu below parallel spins.", "r²SCAN had relaxed the crystal to 10.07 Å³ per atom.", "Band gap (HSEsol): 3.15 eV, indirect. The least direct gap is 3.28 eV. That is in the zone of the magnetic cell, which is twice as large as the crystal's primitive cell and folds its bands. On this structure r²SCAN's gap is 1.23 eV, and its least direct gap is 1.33 eV."]}, "run_times": {"this_calculation": ["r²SCAN single point, 9 runs: from 11 s (20 atoms, 4×4×4 k-mesh, light settings) to 40 s (40 atoms, 32 k-points, spin-polarised, light settings) on 4 vCPUs (Intel Xeon), summing to 3.6 min.", "r²SCAN single point, 3 runs (40 atoms, spin-polarised): from 12 s (32 k-points, light settings) to 19 s (108 k-points) on 16 vCPUs, summing to 45 s.", "r²SCAN relaxation (20 atoms, 5×5×5 k-mesh, spin-polarised, 5 steps): 13 s on 16 vCPUs (AMD EPYC).", "HSEsol single point, 2 runs (40 atoms, 16 k-points, spin-polarised): 98 s to 3.3 min each on 32 vCPUs.", "HSEsol single point, 2 runs (20 atoms, 32 k-points, spin-polarised): 83 s to 1.7 min each on 16 vCPUs (Intel Xeon).", "PBEsol+U single point, 4 runs (spin-polarised): from 9 s (20 atoms, 3×3×3 k-mesh) to 20 s (40 atoms, 2×2×2 k-mesh) on 4 vCPUs, summing to 51 s.", "PBEsol+U search for the lowest filling of the orbitals, 2 runs (spin-polarised, light settings): 9 s (40 atoms, 2×2×2 k-mesh) and 10 s (20 atoms, 3×3×3 k-mesh) on 4 vCPUs.", "HSEsol relaxation (40 atoms, 16 k-points, spin-polarised, 4 steps): 4.5 min on 32 vCPUs (AMD EPYC).", "HSEsol relaxation (20 atoms, 32 k-points, spin-polarised, 4 steps): 3.8 min on 16 vCPUs (Intel Xeon).", "r²SCAN single point with band energies, 2 runs (40 atoms, 5×5×5 k-mesh, spin-polarised): 18 s (bands at 10 k-points) and 25 s (bands at 17 k-points) on 16 vCPUs (AMD EPYC).", "HSEsol single point with band energies (40 atoms, 3×3×3 k-mesh, bands at 3 k-points, spin-polarised): 4.4 min on 32 vCPUs (Intel Xeon).", "Together these used 10 vCPU-hours."]}}